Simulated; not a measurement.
{"subject": "A step of wet etching: the Ge–H bond of Ge(GeH₃)₃–H, attacked in water by water, helped by H₃PO₄, with 3 further water molecules", "context": "The cluster is a free molecule that stands for one site of germanium, with no lattice to hold it. The etchant is met in hot phosphoric acid. Clusters and etchants are crossed systematically, so this needn't be a workable etch, and one step's rate isn't a film's etch rate.", "cluster_smiles": "[GeH3][Ge:1]([GeH3])([GeH3])[H:2]", "etchant_smiles": "[OH2:3].OP(O)(O)=O", "numbered_atoms": "1 is the centre, 2 leaves it, and 3 or an atom like it attacks. Protons on N, O, S and halogens are free to move, so the names are of the starting forms.", "total_charge": 0, "method": {"search": "A learned potential (OrbMol-v2), with a correction for the solvent that we fitted to DFT, searched at random for the complexes, intermediates and saddles, with protons passing directly or by way of the other molecules. It kept only paths on which the named etchant breaks the named bond, though a water may bind the centre too, and which leave the cluster's other bonds whole. So an attack by another of the molecules, on another bond or on a capping group may be faster. Most of that search ran on a quicker network that we taught to copy the potential, which then refined the lowest. All structures are closed shells, so no path by way of radicals, or of the solid's own electrons and holes, was searched.", "structures_and_vibrations": "B3LYP-D4 in PySCF, in a C-PCM continuum of water with SMD's radii (but at least 2 Å for metals), then converged the lowest candidates, followed each saddle downhill to both its ends by relaxations in short steps, and gave the vibrations, by differences of its forces. Its basis is def2-SVP on H to F, and def2-TZVP on heavier atoms without the main groups' f functions, with diffuse functions on N, chalcogens and halogens. Every structure, vibration and energy here is from DFT or beyond. ", "energies": "Final energies are single points by PySCF, in the def2-TZVPD basis with density fitting, in SMD's continuum of water at 25 °C, with SMD18's radii for Br and I and at least 2 Å for each metal. Elements past Kr have def2's scalar-relativistic core potentials, and there is no other relativity, no spin–orbit coupling and no counterpoise correction. The second continuum is C-PCM, with 1.2 times the van der Waals radii (1.32 Å for H, and at least 2.4 Å for metals) and no surface tensions. The values in a vacuum are on the same structures. There most ions with two or more negative charges don't bind their last electrons, which only the basis holds in. CCSD(T) is a composite estimate of its basis limit in a vacuum, with ωB97M-V's solvation energy added: Hartree–Fock in quadruple zeta, MP2's correlation extrapolated from triple and quadruple zeta (both by PySCF), and Psi4's DLPNO-CCSD(T) less its local MP2 in triple zeta, with its normal cut-offs, but for a tight one on pairs and looser ones on triples. The bases are jun-cc-pV(n+d)Z for H, B to F and Al to Cl, cc-pwCVnZ for the d block, and aug-cc-pwCVnZ less its highest diffuse shell for the heavier p block, with core potentials from Cu on. The d block's outer cores and the heavier p block's d shells are correlated, and other cores are frozen. On 14 small reactions of ours, the local approximation was 0.014 eV (0.6% of their mean size) from canonical CCSD(T) on average, and at most 0.04 eV (3%), and bound every complex a little too weakly.", "charges_and_bond_orders": "Charges, Wiberg's bond orders (both in intrinsic atomic orbitals) and frontier levels are ωB97M-V's in SMD. Atoms are numbered by their lines in that point's own structure, and angles are in degrees.", "free_energies": "A free energy adds to each method's energy the zero-point and thermal terms of a rigid rotor and harmonic oscillator, with Grimme's free-rotor entropy for soft modes, at 1 mol/L. Each state is the lowest arrangement that was found for it, with no symmetry number or entropy of conformers, so values are for one bond. Changes of conformer and of hydrogen bonds, the moves of protons away from an intermediate's centre or within the reactants' and products' complexes, and a metal's uptake of water are all taken to be fast.", "barriers_and_rates": "The barrier is the largest rise in free energy along the path, from the separate reactants, their complex, or any intermediate that is reached before that rise's top. B3LYP-D4, with estimated thermal terms, judges which minima off the path are so reached. But where such a minimum seemed deep enough to raise the barrier, and its way in lay within about 30 kJ/mol of that top, ωB97M-V at 25 °C settles it for all methods. Every method's barrier is along the path that is lowest by ωB97M-V, which needn't be its own lowest. Rates are Eyring's, with no tunnelling or recrossing. The continuum is that of pure water at 25 °C at every temperature, which is a rough stand-in for a hot or concentrated bath, and its own entropy is counted in the energy. Bringing molecules together costs a gas's entropy here, so a barrier from the separate reactants probably grows too fast with temperature, by roughly 15 kJ/mol in 100 K, and these rates give no reliable activation energy."}, "known_errors": "These calculations missed their check against measurements, in every method. On 31 measured rates of molecules in water, ωB97M-V's barriers are 13 kJ/mol (17%) off on average, which is over a hundredfold in rate. It orders 49 of 53 clearly different pairs of molecules' rates rightly, but its differences are about as far off as the measured ones are large. Against 19 etch rates of Si, Ge and their compounds, each taken as one site's barrier, it's 27 kJ/mol (30%) off, and orders only 16 of 21 clear pairs rightly, so it doesn't predict selectivities. Its 22 activation energies are 30 kJ/mol (51%) too low on average. No molecule tested an oxidation, fluoride's attack on Si, or any bond of Si or Ge but Si–O, and nothing tested HfO₂, ZrO₂, a low-k film or any III–V compound but AlN. For bonds of Ge, ωB97M-V rightly makes SiGe slower than Si in TMAH, but with a barrier 40 kJ/mol (46%) too high. That of Ge in H₂O₂ is 57 (83%) too high, which wrongly makes it slower than Si there, though it really etches far faster. Water's own path also runs in such a bath, so a barrier above water's doesn't mean that this etchant slows the step. In our own tests, three new searches in place of the one, with an earlier and less thorough way of following them up, moved 102 barriers by 4 kJ/mol (6%) on average, 13 of them by over 10, and by at most 26. Converging and vibrating the structures again in a triple-zeta basis on every atom moved 21 smaller cases' barriers by 1.2 kJ/mol (1.4%) on average, and by at most 4. The forces leave out the grid's response. Adding it, on a finer grid, moved 34 structures' free energies by 0.3 kJ/mol on average (0.4% of a typical barrier), and by at most 3.", "separate_reactants": {"about": "The zero of every level is the cluster alone at 1 mol/L, and the etchant together with its waters at 1 mol/L, each in the continuum.", "cluster": {"centre": "Ge2", "centre's_charge": 0.02, "centre's_neighbours": [{"atoms": "Ge2–H8", "group": "H, which leaves", "length_ang": 1.548, "bond_order": 0.96, "charge": -0.07}, {"atoms": "Ge2–Ge1", "group": "GeH₃", "length_ang": 2.437, "bond_order": 0.99, "charge": 0.28, "angle_from_the_leaving_atom": 109}, {"atoms": "Ge2–Ge3", "group": "GeH₃", "length_ang": 2.438, "bond_order": 0.99, "charge": 0.28, "angle_from_the_leaving_atom": 109}, {"atoms": "Ge2–Ge4", "group": "GeH₃", "length_ang": 2.438, "bond_order": 0.99, "charge": 0.28, "angle_from_the_leaving_atom": 109}], "highest_filled_eV": -9.278, "lowest_empty_eV": 1.232}, "etchant_with_its_waters": {"molecules": "H₃PO₄ + 4 H₂O", "highest_filled_eV": -11.133}}, "mechanism": "direct: no adduct of the new group was found to lie on the path", "lowest_path_found": [{"point": "the reactants' complex", "molecules": "H₃PO₄ + Ge₄H₁₀ + 4 H₂O", "free_energy_at_25_C_kJ_per_mol": {"ωB97M-V": 26.4, "PBE0-D3(BJ)": 24.3, "r²SCAN-D4": 27.2, "LC-ωPBE-D3(BJ)": 23.1, "ωB97M-V in C-PCM": 45.6}, "energy_without_thermal_terms_by_ωB97M-V_kJ_per_mol": -31.9, "centre": "Ge2", "centre's_charge": 0.02, "centre's_neighbours": [{"atoms": "Ge2–H5", "group": "H, which leaves", "length_ang": 1.546, "bond_order": 0.96, "charge": -0.06}, {"atoms": "Ge2–Ge1", "group": "GeH₃", "length_ang": 2.44, "bond_order": 0.99, "charge": 0.27, "angle_from_the_leaving_atom": 110}, {"atoms": "Ge2–Ge3", "group": "GeH₃", "length_ang": 2.44, "bond_order": 0.99, "charge": 0.28, "angle_from_the_leaving_atom": 110}, {"atoms": "Ge2–Ge4", "group": "GeH₃", "length_ang": 2.44, "bond_order": 0.99, "charge": 0.28, "angle_from_the_leaving_atom": 108}]}, {"point": "saddle 1", "what": "Between the two ends of its descents, Ge2–O12 forms, Ge2–H5 breaks, H24 moves from O9 to O6, H25 moves from O6 to O14 and H34 moves from O14 to H5.", "unstable_mode_per_cm": "712i", "that_mode_mostly_changes": ["O14–H34", "H5–H34"], "free_energy_at_25_C_kJ_per_mol": {"ωB97M-V": 156.7, "PBE0-D3(BJ)": 150.6, "r²SCAN-D4": 142.9, "LC-ωPBE-D3(BJ)": 157.2, "ωB97M-V in C-PCM": 174.3}, "energy_without_thermal_terms_by_ωB97M-V_kJ_per_mol": 101.1, "centre": "Ge2", "centre's_charge": 0.21, "centre's_neighbours": [{"atoms": "Ge2–H5", "group": "H₂, which leaves", "length_ang": 1.805, "bond_order": 0.4, "charge": -0.15}, {"atoms": "Ge2–Ge1", "group": "GeH₃", "length_ang": 2.443, "bond_order": 0.97, "charge": 0.31, "angle_from_the_leaving_atom": 93}, {"atoms": "Ge2–Ge3", "group": "GeH₃", "length_ang": 2.447, "bond_order": 0.97, "charge": 0.31, "angle_from_the_leaving_atom": 89}, {"atoms": "Ge2–Ge4", "group": "GeH₃", "length_ang": 2.441, "bond_order": 0.97, "charge": 0.33, "angle_from_the_leaving_atom": 92}, {"atoms": "Ge2–O12", "group": "OH₂", "length_ang": 2.404, "bond_order": 0.21, "charge": -0.75, "hydrogen_bonds_accepted": 0, "angle_from_the_leaving_atom": 176}], "other_changing_bonds": [{"atoms": "H5–H34", "length_ang": 0.952, "bond_order": 0.45}, {"atoms": "O14–H34", "length_ang": 1.331, "bond_order": 0.33}]}, {"point": "the products' complex", "molecules": "Ge₄H₁₀O + H₃PO₄ + H₂ + 3 H₂O", "free_energy_at_25_C_kJ_per_mol": {"ωB97M-V": 31.7, "PBE0-D3(BJ)": 32.3, "r²SCAN-D4": 28.0, "LC-ωPBE-D3(BJ)": 31.5, "ωB97M-V in C-PCM": 48.6}, "energy_without_thermal_terms_by_ωB97M-V_kJ_per_mol": -10.8, "centre": "Ge2", "centre's_charge": 0.43, "centre's_neighbours": [{"atoms": "Ge2–H5", "group": "H₂, which leaves", "length_ang": 4.198, "bond_order": 0, "charge": 0.01}, {"atoms": "Ge2–Ge1", "group": "GeH₃", "length_ang": 2.446, "bond_order": 0.97, "charge": 0.29}, {"atoms": "Ge2–Ge3", "group": "GeH₃", "length_ang": 2.444, "bond_order": 0.96, "charge": 0.28}, {"atoms": "Ge2–Ge4", "group": "GeH₃", "length_ang": 2.445, "bond_order": 0.97, "charge": 0.28}, {"atoms": "Ge2–O14", "group": "OH", "length_ang": 1.882, "bond_order": 0.67, "charge": -0.77, "hydrogen_bonds_accepted": 2}]}], "barrier": {"at_25_C_kJ_per_mol": {"ωB97M-V": 156.7, "PBE0-D3(BJ)": 150.6, "r²SCAN-D4": 142.9, "LC-ωPBE-D3(BJ)": 157.2, "ωB97M-V in C-PCM": 174.3}, "range_over_the_methods_kJ_per_mol": 31.4, "that_range_as_percent_of_ωB97M-V's_barrier": 20, "by_ωB97M-V_it_runs": "from the separate reactants to saddle 1", "its_parts_by_ωB97M-V_kJ_per_mol": {"energy_in_a_vacuum": 107.3, "the_continuum": -6.2, "zero_point_energy": -2.1, "thermal_enthalpy": 0.8, "minus_T_times_entropy": 57.0}, "the_same_rise_by_the_structures'_B3LYP-D4_kJ_per_mol": 145.1}, "rates": [{"celsius": 25, "barrier_by_ωB97M-V_kJ_per_mol": 156.7, "log10_of_the_rate_per_second_with_1_mol_per_L_of_etchant": {"ωB97M-V": -14.7, "PBE0-D3(BJ)": -13.6, "r²SCAN-D4": -12.2, "LC-ωPBE-D3(BJ)": -14.8, "ωB97M-V in C-PCM": -17.7}, "log10_of_the_dilute_rate_constant_from_the_separate_reactants_by_ωB97M-V_L_per_mol_s": -14.7}, {"celsius": 80, "barrier_by_ωB97M-V_kJ_per_mol": 167.7, "log10_of_the_rate_per_second_with_1_mol_per_L_of_etchant": {"ωB97M-V": -11.9, "PBE0-D3(BJ)": -11.0, "r²SCAN-D4": -9.9, "LC-ωPBE-D3(BJ)": -12.0, "ωB97M-V in C-PCM": -14.5}}, {"celsius": 160, "barrier_by_ωB97M-V_kJ_per_mol": 183.7, "log10_of_the_rate_per_second_with_1_mol_per_L_of_etchant": {"ωB97M-V": -9.2, "PBE0-D3(BJ)": -8.5, "r²SCAN-D4": -7.5, "LC-ωPBE-D3(BJ)": -9.3, "ωB97M-V in C-PCM": -11.3}}], "net_reaction": {"about": "That bond's reaction with the neutral reagent, between separate molecules in the continuum with no explicit water, each at 1 mol/L but for water, which is pure. Against eight measured equilibria, ωB97M-V's net reactions are 28 kJ/mol (109%) too favourable for the four in which HF replaces a borate's OH, and 6 (47%) off on average for the rest.", "smiles": "O + [GeH3][GeH]([GeH3])[GeH3] >> [H][H] + [OH][Ge]([GeH3])([GeH3])[GeH3]", "free_energy_at_25_C_kJ_per_mol": {"ωB97M-V": 9.2, "PBE0-D3(BJ)": 14.6, "r²SCAN-D4": 3.7, "LC-ωPBE-D3(BJ)": 13.9, "CCSD(T)": 12.6, "ωB97M-V in C-PCM": 7.8}, "energy_without_thermal_terms_by_ωB97M-V_kJ_per_mol": 23.7}, "starts_in_the_search": 10525, "series": ["Ge–H, with H or GeH₃ on the centre, in which what changes is the number of GeH₃ groups on the centre", "Ge–H, with OH or GeH₃ on the centre, in which what changes is the number of GeH₃ groups on the centre", "Ge–H, with F or GeH₃ on the centre, in which what changes is the number of GeH₃ groups on the centre", "Ge–H, with SiH₃ or GeH₃ on the centre, in which what changes is the number of GeH₃ groups on the centre", "M–H with three M′H₃ groups, in which what changes is the elements M and M′", "Ge(GeH₃)₃–H with each etchant"], "structures_ang": {"the separate cluster": ["Ge -1.952 -0.707 1.010", "Ge -0.328 0.468 -0.377", "Ge 1.312 1.591 1.034", "Ge 0.790 -1.099 -1.873", "H -2.678 0.264 1.966", "H -1.239 -1.776 1.866", "H -3.017 -1.417 0.147", "H -1.069 1.530 -1.226", "H 0.633 2.601 1.985", "H 2.067 0.556 1.895", "H 2.350 2.356 0.183", "H 1.827 -0.380 -2.762", "H 1.528 -2.177 -1.052", "H -0.224 -1.810 -2.795"], "the reactants' complex": ["Ge 2.192 -1.324 -0.019", "Ge 0.147 -2.238 -0.986", "Ge -0.787 -0.780 -2.705", "Ge 0.672 -4.398 -1.992", "H -0.900 -2.470 0.127", "O -0.359 1.310 4.444", "O -1.965 2.815 -0.022", "P -1.216 2.051 1.008", "O 0.346 2.187 0.934", "O -1.577 0.525 0.918", "O -1.575 2.564 2.451", "O -0.882 3.140 -2.512", "O 1.387 2.128 -1.416", "O -0.563 -0.927 2.810", "H 2.992 -0.572 -1.105", "H 1.916 -0.344 1.139", "H 3.084 -2.462 0.524", "H -1.587 -1.615 -3.731", "H 0.353 -0.069 -3.465", "H -1.727 0.292 -2.127", "H 1.723 -4.230 -3.110", "H 1.248 -5.378 -0.945", "H -0.582 -5.048 -2.616", "H 0.527 1.654 4.646", "H -0.837 1.314 5.289", "H -1.111 2.112 3.220", "H 0.773 2.102 0.006", "H -1.159 -0.078 1.626", "H -1.345 3.034 -1.645", "H -1.285 2.472 -3.087", "H 1.562 1.237 -1.758", "H 0.620 2.470 -1.947", "H 0.320 -1.240 2.557", "H -0.405 -0.233 3.489"], "saddle 1": ["Ge -1.776 -0.626 -0.936", "Ge -1.124 1.515 0.043", "Ge -2.691 3.329 -0.447", "Ge 0.877 2.184 1.271", "H -2.034 1.203 1.571", "O 0.726 -1.836 1.886", "O 3.801 -1.272 -1.617", "P 2.248 -0.855 -1.432", "O 2.094 -0.585 0.035", "O 1.421 -2.145 -1.869", "O 1.912 0.238 -2.406", "O 0.064 2.085 -1.967", "O 0.940 -3.913 0.049", "O -1.442 -0.632 2.787", "H -1.388 -0.662 -2.422", "H -3.313 -0.696 -0.812", "H -1.166 -1.823 -0.196", "H -2.550 3.764 -1.918", "H -4.137 2.852 -0.203", "H -2.405 4.539 0.465", "H 2.059 2.449 0.329", "H 1.251 1.153 2.346", "H 0.497 3.506 1.978", "H 1.237 -1.317 1.195", "H -0.615 -1.075 2.410", "H 4.056 -1.414 -2.544", "H 1.335 -1.940 2.633", "H 1.298 -2.838 -1.151", "H 0.755 1.380 -2.139", "H -0.538 2.046 -2.726", "H 0.831 -3.303 0.816", "H 1.698 -4.474 0.275", "H -2.169 -1.265 2.658", "H -1.750 0.426 2.041"], "the products' complex": ["Ge 0.837 -2.575 -0.528", "Ge -1.136 -1.475 0.411", "Ge -0.829 -0.550 2.653", "Ge -3.153 -2.839 0.193", "H -4.256 1.134 -0.630", "O -0.530 0.079 -3.255", "O 1.056 2.031 -2.662", "P 1.414 2.069 -1.137", "O 2.128 0.692 -0.880", "O 0.082 2.072 -0.299", "O 2.224 3.269 -0.801", "O 3.020 0.434 1.529", "O 3.546 3.104 1.603", "O -1.437 0.014 -0.699", "H 0.974 -2.250 -2.027", "H 0.643 -4.097 -0.366", "H 2.122 -2.164 0.210", "H -2.136 0.105 3.142", "H 0.284 0.517 2.658", "H -0.440 -1.680 3.627", "H -2.966 -4.148 0.985", "H -3.404 -3.182 -1.290", "H -4.380 -2.088 0.747", "H -0.027 -0.732 -3.430", "H -0.923 -0.054 -2.355", "H 0.454 1.255 -2.951", "H 2.457 0.544 0.076", "H -4.375 0.463 -0.289", "H 3.228 1.389 1.706", "H 2.285 0.218 2.125", "H 3.068 3.260 0.752", "H 3.057 3.616 2.265", "H -0.524 1.265 -0.433", "H -2.364 0.303 -0.651"]}, "run_times": ["search by a learned potential (OrbMol-v2) plus a model of solvation (34 atoms): 1,073 s on 32 vCPUs (AMD EPYC).", "convergence of saddles, with the descents to their ends, by B3LYP-D4 in C-PCM water, in PySCF (34 atoms): 3,059 s on 16 vCPUs (Intel Xeon).", "relaxation of the lowest candidates by B3LYP-D4 in C-PCM water, in PySCF, 2 runs (34 atoms): 1,548 to 2,079 s each on 16 vCPUs (Intel Xeon).", "vibrations by B3LYP-D4 in C-PCM water, in PySCF, 6 runs (34 atoms): 742 to 2,172 s each on 32 vCPUs (AMD EPYC, Intel Xeon).", "search by a learned potential (OrbMol-v2) plus a model of solvation, 3 runs (14 to 20 atoms): 23 to 636 s each on 16 vCPUs (AMD EPYC, Intel Xeon).", "relaxation of the lowest candidates by B3LYP-D4 in C-PCM water, in PySCF, 3 runs (14 to 20 atoms): 34 to 182 s each on 8 vCPUs (AMD EPYC, Intel Xeon).", "vibrations by B3LYP-D4 in C-PCM water, in PySCF, 3 runs (14 to 20 atoms): 192 to 343 s each on 16 vCPUs (AMD EPYC).", "search by a learned potential (OrbMol-v2) plus a model of solvation, 2 runs (2 to 3 atoms): 10 to 13 s each on 4 vCPUs (AMD EPYC).", "relaxation of the lowest candidates by B3LYP-D4 in C-PCM water, in PySCF, 2 runs (2 to 3 atoms): 12 to 17 s each on 4 vCPUs (AMD EPYC).", "vibrations by B3LYP-D4 in C-PCM water, in PySCF, 2 runs (2 to 3 atoms): 4 to 7 s each on 4 vCPUs (AMD EPYC).", "def2-TZVPD single points in PySCF, in four functionals in SMD water, and in ωB97M-V also in C-PCM and a vacuum, 3 runs (34 atoms): 1,462 to 1,772 s each on 8 vCPUs (AMD EPYC, Intel Xeon).", "def2-TZVPD single points in PySCF, in four functionals in SMD water, and in ωB97M-V also in C-PCM and a vacuum, 5 runs (2 to 20 atoms): 5 to 464 s each on 4 vCPUs (AMD EPYC, Intel Xeon)."]}